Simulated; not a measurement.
{"material": "amorphous SiO₂/largely crystalline HfO₂ with an oxide layer of 75% Al and 25% Ti", "family": "dipole layers between amorphous silica and largely crystalline hafnia", "design": {"dopant": "Al", "codopant": "Ti", "share": 25}, "added_cations_1e14_per_cm2": {"Al": 5.44, "Ti": 1.81}, "method": "Learned potentials made this structure. NEP89 quenched the two films, and PET-MAD relaxed them, and then, with every mass set to 25 u, melted the middle of the stack at 5000 K, held it at 3200 K for 4.5 ps, cooled it to 1400 K in 9 ps and then to 100 K, and relaxed it. r²SCAN at 500 eV (PAW, Γ point, dipole correction) then relaxed it for up to 12 steps, towards 0.12 eV/Å. Atoms tagged 0 stayed where the potentials put them, and those tagged 2 moved as one body. The undoped stacks' and crystalline oxides' values were calculated beforehand in the DFT code, with the same PAW files. A threshold shift is the vacuum step of a blank, which is the same stack with a layer of HfO₂, less this stack's.", "check_against_measurements": "This method missed its check: for six elements, differences between mean shifts were 0.32 V off, where 0.25 was allowed and predicting no change gives 0.44. That supports a large change's direction, and not its size. The other quantities are unchecked. Measured with Al alone, in other stacks: +40 mV for each 10¹⁴/cm² (Suarez-Segovia et al., IEEE Electron Device Letters), and +0.12 V for 0.56 nm of its oxide (Zheng et al., IEEE Transactions on Electron Devices, 2022). Measured with Ti alone, in other stacks: about +0.25 V for 1 nm of its oxide (Maeng et al., Applied Physics Letters 96, 082905, 2010).", "limits": "There is no silicon channel, gate metal or fixed charge, and the layer was put at the interface by hand. The potentials have no explicit long-range electrostatics. PET-MAD's energies favour large dipoles more than r²SCAN's do, so it probably exaggerates differences between layers. The slab's free faces can set its gap. The melt's height is fixed by an assumed volume for each oxide, which the added thickness mostly repeats.", "note": "This is one small glass. Its step scatters from glass to glass by 0.6 to 1.2 V, depending on the layer, so only the mean of many is a prediction. A state's shares are as the DFT code divides it among the atoms, and another division would give other shares.", "zero_of_the_shifts": "The blank only adds HfO₂ to HfO₂, which should shift nothing, yet its vacuum step lies 0.26 ± 0.05 V from that of the stack with no layer, for an unknown cause. So the zero of these shifts is unsure by about that much, and those from the blank were mostly more negative than the measured ones.", "threshold_shift_of_all_cells_V": {"mean": 0.167, "standard_error": 0.069, "cells": 128, "mean_from_the_stack_with_no_layer": 0.431}, "r2SCAN": {"vacuum_step_hafnia_less_silica_eV": -0.959, "slab_gap_eV": 3.078, "highest_filled_state_shares": {"O": 0.95, "Si": 0.0, "Hf": 0.05, "Ti": 0.0, "Al": 0.0}, "lowest_empty_state_shares": {"O": 0.19, "Si": 0.0, "Hf": 0.04, "Ti": 0.76, "Al": 0.0}, "threshold_shift_V": -0.534, "largest_force_left_eV_per_angstrom": 0.094, "dopants": {"Al": {"effective_coordination_number": 4.23, "oxygen_bond_angstrom": 1.786, "share_of_its_oxygens_on_Si": 0.15, "share_of_its_oxygens_on_Hf": 0.7}, "Ti": {"effective_coordination_number": 4.75, "oxygen_bond_angstrom": 1.897, "share_of_its_oxygens_on_Si": 0.0, "share_of_its_oxygens_on_Hf": 0.78}}, "Si_O_Si_bridges": 46, "oxygens_on_one_Si": 4, "O_O_bonds": 0}, "HSE06_on_that_structure": {"vacuum_step_hafnia_less_silica_eV": -1.019, "slab_gap_eV": 4.364}, "structure_from_the_learned_potentials": {"cell_angstrom": [10.5, 10.5, 29.0], "elements": "O Si Si O O Si Si O O Si O O Si O O O O O Si O O O O O O O O O Si O O Si O O O Si Si O O O Si O O O Si O O Si O O Si Si Si O Si O O O O Si O O Si Si Si O Si Si O O O O Hf Hf O Hf Hf O O O Hf Hf O O O O O O O O O O Hf O O O Hf Hf Hf O O O O O O Hf O Hf O O O O O O O O O Hf Hf Hf O O O Hf O O O Hf O O Hf Hf Hf O O Hf O O Hf O O Hf O Hf O Ti Al O O O O O Al Al O Al O O Ti O O O Al Al O", "tags": "100010111110100100110000101010101110111100001000010111000110101000100110121112112212122212122221121221112221121211222221211111121211212222111122111111111111111111111", "positions_angstrom": [[9.995, 0.044, 10.1], [2.773, 7.508, 6.264], [5.548, 6.995, 7.068], [3.584, 1.217, 8.009], [2.324, 1.755, 10.358], [3.217, 6.475, 8.774], [0.028, 4.939, 10.719], [0.944, 2.621, 12.623], [4.08, 10.361, 10.431], [4.298, 10.408, 12.066], [8.319, 2.506, 9.359], [2.497, 7.604, 7.863], [1.882, 1.531, 11.942], [8.548, 8.969, 6.106], [0.393, 4.509, 6.842], [9.867, 8.676, 12.153], [6.854, 7.806, 7.58], [10.115, 5.268, 9.206], [3.722, 1.261, 9.636], [4.027, 9.053, 12.866], [9.142, 8.653, 8.676], [6.147, 5.694, 6.306], [2.276, 0.732, 5.876], [8.913, 0.657, 7.643], [1.535, 4.419, 10.79], [10.33, 0.14, 5.499], [0.931, 0.197, 12.162], [8.212, 4.478, 7.55], [9.983, 10.212, 11.689], [4.796, 1.503, 5.726], [9.347, 3.984, 11.297], [2.027, 4.667, 6.796], [2.901, 6.616, 10.354], [8.494, 0.141, 12.362], [5.035, 2.184, 9.995], [0.05, 9.358, 9.097], [5.385, 3.76, 9.741], [3.326, 1.104, 12.617], [5.898, 0.202, 12.342], [1.799, 7.827, 12.587], [6.69, 4.342, 7.007], [7.545, 0.778, 5.383], [4.416, 7.71, 6.112], [2.776, 3.269, 6.386], [7.165, 0.741, 11.53], [5.593, 3.934, 8.149], [2.401, 5.958, 5.828], [9.656, 5.201, 7.658], [9.346, 6.672, 7.047], [7.407, 2.301, 11.802], [8.824, 0.057, 6.111], [2.928, 5.175, 11.176], [0.586, 7.744, 11.579], [0.874, 8.368, 10.084], [1.202, 10.078, 6.204], [2.55, 5.073, 8.284], [4.798, 6.534, 8.428], [10.446, 6.285, 11.583], [4.151, 4.484, 10.39], [6.364, 1.635, 6.14], [6.758, 4.322, 10.415], [6.475, 1.238, 7.722], [8.002, 3.344, 10.718], [3.366, 1.736, 6.493], [7.773, 1.135, 8.705], [0.888, 9.844, 7.794], [2.823, 8.348, 13.729], [8.456, 7.984, 7.372], [6.737, 3.186, 5.895], [3.166, 5.199, 12.715], [7.276, 0.251, 9.994], [1.851, 8.677, 5.61], [4.537, 3.148, 19.608], [4.68, 2.171, 23.192], [4.643, 4.314, 17.913], [8.33, 3.267, 19.442], [1.112, 8.943, 19.347], [2.929, 1.022, 23.616], [9.914, 9.743, 19.978], [7.784, 9.028, 17.593], [2.927, 10.088, 22.088], [6.433, 10.086, 22.086], [5.159, 1.458, 18.878], [4.68, 3.424, 21.61], [7.876, 4.228, 17.667], [6.432, 8.714, 23.556], [9.93, 8.713, 23.568], [8.191, 8.676, 21.605], [4.711, 10.014, 17.304], [2.928, 6.275, 23.617], [6.732, 9.892, 19.823], [4.68, 0.699, 21.801], [9.928, 4.833, 22.092], [8.18, 5.951, 21.797], [6.431, 1.022, 23.615], [2.775, 9.919, 19.861], [8.236, 8.546, 19.533], [4.68, 7.421, 23.188], [8.265, 10.085, 14.533], [1.172, 8.675, 21.605], [8.182, 3.426, 21.608], [7.396, 6.783, 19.386], [9.748, 9.142, 15.595], [7.736, 1.758, 18.209], [1.179, 0.702, 21.799], [2.927, 4.834, 22.095], [4.679, 5.948, 21.802], [1.016, 3.197, 19.36], [3.038, 4.714, 19.995], [6.432, 3.463, 23.563], [3.301, 2.203, 16.894], [8.182, 0.702, 21.796], [8.667, 6.264, 14.635], [9.879, 7.674, 18.395], [1.179, 3.424, 21.612], [2.926, 8.714, 23.556], [6.43, 6.273, 23.615], [8.182, 2.169, 23.19], [6.43, 4.835, 22.092], [7.76, 2.653, 16.31], [4.681, 8.674, 21.605], [2.738, 2.143, 19.525], [4.602, 6.783, 18.419], [6.482, 0.079, 17.932], [9.93, 2.21, 19.854], [6.405, 4.217, 19.895], [10.051, 4.822, 19.601], [8.182, 7.421, 23.188], [3.305, 7.178, 14.671], [9.926, 3.461, 23.566], [0.87, 10.495, 15.658], [3.328, 0.547, 18.208], [1.176, 7.422, 23.189], [1.71, 7.009, 18.947], [9.927, 6.27, 23.617], [9.93, 10.083, 22.09], [9.93, 1.018, 23.617], [1.178, 5.95, 21.801], [6.342, 5.702, 18.205], [6.95, 6.571, 16.522], [0.576, 2.599, 17.45], [8.773, 7.573, 16.474], [2.93, 3.464, 23.568], [1.179, 2.168, 23.194], [6.009, 3.052, 15.757], [1.753, 3.359, 16.245], [6.903, 6.632, 14.694], [1.498, 1.841, 15.138], [7.324, 8.381, 14.701], [3.398, 4.405, 15.468], [1.484, 10.088, 17.585], [9.976, 5.886, 16.726], [4.475, 3.402, 16.365], [3.916, 5.603, 14.219], [7.329, 0.647, 15.873], [0.222, 6.001, 18.334], [5.632, 5.744, 14.081], [8.996, 3.376, 14.889], [3.129, 5.843, 18.554], [0.748, 4.226, 14.884], [9.842, 0.922, 14.511], [1.67, 4.783, 17.774], [9.705, 5.002, 15.212], [0.115, 2.575, 14.172], [2.085, 9.48, 14.63]]}, "structure_after_r2SCAN": {"cell_angstrom": [10.5, 10.5, 29.0], "elements": "O Si Si O O Si Si O O Si O O Si O O O O O Si O O O O O O O O O Si O O Si O O O Si Si O O O Si O O O Si O O Si O O Si Si Si O Si O O O O Si O O Si Si Si O Si Si O O O O Hf Hf O Hf Hf O O O Hf Hf O O O O O O O O O O Hf O O O Hf Hf Hf O O O O O O Hf O Hf O O O O O O O O O Hf Hf Hf O O O Hf O O O Hf O O Hf Hf Hf O O Hf O O Hf O O Hf O Hf O Ti Al O O O O O Al Al O Al O O Ti O O O Al Al O", "tags": "100010111110100100110000101010101110111100001000010111000110101000100110121112112212122212122221121221112221121211222221211111121211212222111122111111111111111111111", "positions_angstrom": [[10.058, 0.079, 10.082], [2.773, 7.508, 6.264], [5.548, 6.995, 7.068], [3.584, 1.217, 8.009], [2.454, 1.783, 10.349], [3.217, 6.475, 8.774], [0.016, 5.004, 10.74], [1.276, 2.685, 12.657], [4.203, 10.338, 10.332], [4.439, 10.321, 11.961], [8.308, 2.517, 9.356], [2.497, 7.604, 7.863], [2.088, 1.537, 11.933], [8.548, 8.969, 6.106], [0.393, 4.509, 6.842], [9.952, 8.799, 12.225], [6.854, 7.806, 7.58], [10.115, 5.268, 9.206], [3.822, 1.261, 9.61], [4.09, 8.915, 12.624], [9.142, 8.653, 8.676], [6.147, 5.694, 6.306], [2.276, 0.732, 5.876], [8.913, 0.657, 7.643], [1.546, 4.58, 10.937], [10.33, 0.14, 5.499], [1.064, 0.26, 12.118], [8.212, 4.478, 7.55], [10.106, 10.308, 11.674], [4.796, 1.503, 5.726], [9.378, 3.974, 11.29], [2.027, 4.667, 6.796], [2.969, 6.647, 10.36], [8.676, 0.312, 12.407], [5.13, 2.179, 9.98], [0.05, 9.358, 9.097], [5.406, 3.768, 9.741], [3.518, 1.028, 12.562], [6.022, 0.099, 12.306], [1.788, 7.732, 12.656], [6.69, 4.342, 7.007], [7.545, 0.778, 5.383], [4.416, 7.71, 6.112], [2.776, 3.269, 6.386], [7.273, 0.743, 11.562], [5.593, 3.934, 8.149], [2.401, 5.958, 5.828], [9.656, 5.201, 7.658], [9.346, 6.672, 7.047], [7.386, 2.324, 11.796], [8.824, 0.057, 6.111], [3.022, 5.23, 11.217], [0.579, 7.775, 11.623], [0.868, 8.38, 10.115], [1.202, 10.078, 6.204], [2.55, 5.073, 8.284], [4.798, 6.534, 8.428], [10.314, 6.373, 11.558], [4.112, 4.435, 10.329], [6.364, 1.635, 6.14], [6.772, 4.354, 10.416], [6.475, 1.238, 7.722], [8.009, 3.361, 10.719], [3.366, 1.736, 6.493], [7.773, 1.135, 8.705], [0.888, 9.844, 7.794], [2.966, 8.3, 13.638], [8.456, 7.984, 7.372], [6.737, 3.186, 5.895], [3.519, 5.261, 12.701], [7.37, 0.247, 10.021], [1.851, 8.677, 5.61], [5.228, 3.269, 19.619], [5.405, 2.286, 23.202], [5.301, 4.416, 17.906], [9.041, 3.366, 19.448], [1.813, 9.053, 19.346], [3.654, 1.138, 23.627], [10.628, 9.854, 19.987], [8.424, 9.131, 17.628], [3.652, 10.204, 22.099], [7.158, 10.202, 22.098], [5.83, 1.6, 18.838], [5.405, 3.539, 21.621], [8.554, 4.322, 17.672], [7.157, 8.83, 23.568], [10.655, 8.828, 23.579], [8.916, 8.791, 21.616], [5.352, 10.059, 17.39], [3.653, 6.39, 23.628], [7.436, 10.01, 19.87], [5.405, 0.815, 21.812], [10.652, 4.949, 22.104], [8.904, 6.067, 21.808], [7.156, 1.137, 23.626], [3.458, 10.053, 19.857], [8.946, 8.67, 19.552], [5.404, 7.537, 23.199], [8.744, 10.181, 14.597], [1.897, 8.791, 21.616], [8.907, 3.541, 21.619], [8.143, 6.884, 19.347], [10.261, 9.247, 15.616], [8.432, 1.853, 18.232], [1.904, 0.818, 21.81], [3.651, 4.95, 22.106], [5.403, 6.064, 21.813], [1.722, 3.34, 19.378], [3.721, 4.829, 20.001], [7.156, 3.579, 23.574], [3.952, 2.302, 16.836], [8.907, 0.818, 21.807], [9.21, 6.365, 14.664], [10.569, 7.8, 18.39], [1.904, 3.54, 21.623], [3.65, 8.83, 23.567], [7.155, 6.389, 23.626], [8.907, 2.285, 23.201], [7.155, 4.951, 22.103], [8.367, 2.751, 16.334], [5.406, 8.789, 21.616], [3.438, 2.279, 19.51], [5.291, 6.873, 18.491], [7.123, 0.176, 17.983], [10.648, 2.345, 19.881], [7.105, 4.33, 19.906], [10.758, 4.952, 19.59], [8.906, 7.537, 23.199], [3.529, 7.189, 14.607], [10.65, 3.577, 23.577], [1.366, 10.586, 15.709], [3.979, 0.666, 18.198], [1.901, 7.538, 23.2], [2.394, 7.12, 18.933], [10.652, 6.385, 23.628], [10.655, 10.199, 22.101], [10.654, 1.134, 23.628], [1.902, 6.066, 21.812], [7.02, 5.793, 18.244], [7.53, 6.657, 16.538], [1.26, 2.691, 17.486], [9.36, 7.658, 16.509], [3.654, 3.58, 23.578], [1.904, 2.284, 23.205], [6.658, 3.251, 15.752], [2.391, 3.435, 16.231], [7.427, 6.741, 14.717], [2.031, 1.904, 15.144], [7.82, 8.489, 14.734], [3.99, 4.491, 15.442], [2.144, 10.185, 17.575], [10.618, 6.02, 16.72], [5.106, 3.537, 16.347], [4.357, 5.711, 14.169], [7.818, 0.752, 15.935], [0.908, 6.129, 18.312], [6.068, 5.976, 14.091], [9.565, 3.528, 14.919], [3.81, 5.951, 18.554], [1.331, 4.31, 14.922], [10.29, 1.059, 14.634], [2.335, 4.903, 17.757], [10.303, 5.136, 15.226], [0.614, 2.673, 14.264], [2.391, 9.524, 14.532]]}, "run_times": ["melt and quench of 2 cells with the learned potential PET-MAD, 64 runs (165 atoms): 2,324 to 6,083 s each on 4 vCPUs (AMD EPYC, Intel Xeon).", "r²SCAN relaxation, 128 runs (165 atoms): 109 to 715 s each on 16 vCPUs (AMD EPYC, Intel Xeon).", "HSE06 single point, 4 runs (165 atoms): 461 to 932 s each on 16 vCPUs (AMD EPYC, Intel Xeon)."]}